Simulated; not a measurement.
{"formula": "Y2MgNiO6", "space_group": "R-3", "property": "relaxed structure and formation energy", "method": {"name": "r²SCAN+U (U = 2.4 eV on Ni)", "program": "dft", "known_error": "On oxides and halides with a U in our tests, it missed measured formation enthalpies by 0.03 eV per atom and volumes by 1% on average. Its competing phases and elements may have used any of our builds. Put on one zero, their energies agreed within 0.13 meV per atom in nine of ten, but about one magnetic run in fifty ended in another state."}, "notes": ["A learned potential took the relaxation's first steps, and DFT finished it. No distortion of lower symmetry was looked for, except any that an order of spins or orbitals brings, so the crystal may be unstable against one.", "The hull is built from a list of measured and predicted phases of these elements, in the same method. Most of those were relaxed by a learned potential and then loosely by DFT, which in a few left the potential's cell as it was.", "The energies of the metals with a U, and of O₂, F₂ and Cl₂, each have a shift that is fitted to measured formation enthalpies.", "Through its 9 O, Y shares faces with 1 Mg and 1 Ni, edges with 6 Y, 3 Mg and 3 Ni, and corners with 6 Y. Through its 6 O, Mg shares faces with 2 Y, edges with 6 Y, and corners with 6 Ni. Through its 6 O, Ni shares faces with 2 Y, edges with 6 Y, and corners with 6 Mg.", "The formation energy is relative to hcp Y (ferromagnetic in r²SCAN, unlike the real metal; the moments lower that metal by about 40 meV per Y atom), hcp Mg, Ni's fitted energy and O₂'s fitted energy.", "Our list of phases has no other structure of this formula, so none was compared.", "In a compound of low-spin Fe, Co or Ni without moments, the gap in r²SCAN+U can be too wide as well as too narrow."], "values": {"formation_energy_eV_per_atom": -2.811, "energy_above_hull_meV_per_atom": 53, "band_gap_eV": 1.88, "gap_is_direct": false, "least_direct_gap_eV": 2.33, "density_g_per_cm3": 5.6, "volume_Å3_per_atom": 10.59, "magnetic_order": "none", "dimensions_of_bonding": 3, "is_polar": false, "nearest_neighbours_Å": {"Ni–O": 1.86, "Mg–O": 2.01, "Y–O": 2.24}, "neighbours": {"Y": "9 O (3 at 2.24, 3 at 2.52 and 3 at 2.78 Å) [3 more O at 3.17 Å]", "Mg": "6 O at 2.01 Å [MgO₆ octahedron, angles 85 to 95°]", "Ni": "6 O at 1.86 Å [NiO₆ octahedron]", "O": "1 Ni at 1.86 Å, 1 Mg at 2.01 Å and 3 Y (1 at 2.24, 1 at 2.52 and 1 at 2.78 Å)"}, "shortest_distances_of_other_pairs_Å": {"Y–Ni": 3.06, "Y–Mg": 3.24, "Y–Y": 3.66, "Mg–Ni": 3.76}, "lowest_mixture_of_other_formulas": [{"formula": "YNiO3", "space_group": "Pnma", "share_of_atoms": 0.417, "formation_energy_eV_per_atom": -2.508, "structure_is_from": "the Materials Project"}, {"formula": "Y2O2(O2)", "space_group": "C2/m", "share_of_atoms": 0.25, "formation_energy_eV_per_atom": -3.329, "structure_is_by_analogy": true}, {"formula": "Mg6NiO8", "space_group": "Fm-3m", "share_of_atoms": 0.25, "formation_energy_eV_per_atom": -2.629, "structure_is_by_analogy": true}, {"formula": "Y2O3", "space_group": "Ia-3", "share_of_atoms": 0.083, "formation_energy_eV_per_atom": -3.96, "structure_is_from": "the Materials Project"}], "energy_above_that_mixture_meV_per_atom": 53}, "structure": {"cell": {"a": 5.397, "c": 12.59}, "sites": [["Y", "6c", 0, 0, 0.2573], ["Mg", "3a", 0, 0, 0], ["Ni", "3b", 0, 0, 0.5], ["O", "18f", 0.0209, 0.4244, 0.2501]], "relaxed_in": "r²SCAN+U (U = 2.4 eV on Ni)", "before_relaxation": {"source": "a calculated one from the Alexandria database", "space_group": "R-3", "cell": {"a": 5.459, "c": 12.71}, "sites": [["Y", "6c", 0, 0, 0.2588], ["Mg", "3a", 0, 0, 0], ["Ni", "3b", 0, 0, 0.5], ["O", "18f", 0.0222, 0.4233, 0.2505]]}}, "notes_on_the_results": {"notes": ["The relaxed crystal is itself among the listed phases, one built by analogy with a form of La₂MgNiO₆.", "No moments survive from a start with parallel spins.", "Occupations of the d shells' natural orbitals, out of 1 for each spin, with U = 2.4 eV on Ni: Ni, 1.00 × 3, 0.52 × 2 in both spins.", "The band gap is indirect, from Γ to the zone-boundary point k = (0, 0.5, 1). The least direct gap lies at a point near k = (0, 0.33, 0.79). Here k is in the reciprocal axes of the conventional cell."]}, "run_times": {"relaxation_and_ground_state": ["The learned potential PET-OMat, first guess at the structure, which DFT may not use (10 atoms): 7 s on 4 vCPUs (Intel Xeon).", "r²SCAN+U single point, 3 runs (10 atoms): from 11 s (98 k-points, spin-polarised) to 15 s (7×7×7 k-mesh) on 4 vCPUs (Intel Xeon), summing to 38 s.", "r²SCAN+U relaxation (10 atoms, 98 k-points, 5 steps): 12 s on 4 vCPUs (Intel Xeon).", "r²SCAN+U single point with band energies, 2 runs (10 atoms, 7×7×7 k-mesh): 10 s (bands at 26 k-points) and 13 s (bands at 91 k-points) on 4 vCPUs (Intel Xeon).", "Together these used 5.3 vCPU-minutes."]}}